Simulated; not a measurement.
{"formula": "Ag2CO3", "space_group": "P2_1/m", "property": "point defect", "of": {"defect": "interstitial O"}, "method": {"name": "HSE06 supercell at one k-point, with the atoms held where r²SCAN left them after a search in PBEsol, and corrected for its size", "program": "VASP 6.6.1, with our DFT code for the band gap and the permittivities, and pydefect 0.10.1 for the correction"}, "notes": ["Charges from 0 to −2 were calculated, in a supercell of 72 atoms whose images lie 9.8 Å apart. There, at one mean-value k-point, away from Γ, VASP relaxed nine defect structures with PBEsol, and then, with r²SCAN, the best at each charge that the defect held. A relaxation stops, often at its first step in the second functional, once it is predicted to gain under 4 meV more in the first or 8 meV in the second, and that gain is counted. One that runs out of steps may have up to 50 meV left. The size correction (after Kumagai and Oba) uses a static permittivity taken as 8.9 to 16.7 by axis. In our DFT code's perturbation theory with r²SCAN a polar vibration is too near zero in frequency to fix the permittivity, and that vibration is taken as real and very soft.", "Only its likeliest places were calculated, so a lower one may have been missed. Only the nearest neighbours are listed, so longer bonds may be left out.", "The remaining notes are on the crystal's structure and ground state.", "r²SCAN puts Cu's and Ag's filled d levels too high, so such a compound's gap is typically 0.8 to 1.5 eV too narrow, and can close."], "caution": "Some of these results are doubtful; see the notes after them.", "structure": {"cell": {"a": 3.182, "b": 9.643, "c": 4.901, "beta": 93.57}, "sites": [["Ag", "4f", 0.2359, 0.0716, 0.2007], ["C", "2e", 0.7958, 0.25, 0.715], ["O", "2e", 0.9721, 0.25, 0.9607], ["O", "4f", 0.2915, 0.6348, 0.4066]], "relaxed_in": "r²SCAN", "starting_structure": "a measured one from the Crystallography Open Database"}, "values": {"host_band_gap_eV": 1.88, "stable_charges": null, "transition_levels": [{"charges": "0/-2", "above_valence_band_eV": null, "below_conduction_band_eV": null}]}, "ground_state": {"method": "r²SCAN", "program": "our DFT code", "energy_above_hull_meV_per_atom": 0, "magnetic_order": "none"}, "notes_on_the_results": {"notes": ["VASP then ran HSE06 on two of the defect's structures and on the perfect cell, with the atoms held. Those are the states that were stable in r²SCAN or might become so, and the hybrid hasn't tested any other charge. The valence-band top is the perfect cell's highest level, moved by r²SCAN's step from its k-point to the true top, and the gap of 1.9 eV is HSE06's by our DFT code.", "The study in r²SCAN has these doubts. A separate search, for the crystal's doping limits, found this defect lower, with a formation energy at the valence-band top of 2.99 eV at a charge of −1. So which charges are stable isn't settled, nor is any level or energy that this undercuts. Whether a charge more positive than −1 is stable isn't known, since that turns on an energy that this method can't give. The hybrid ran only on its structures, so a level beside a charge of 0, −1 and −2 isn't settled here either.", "As the Fermi level rises through the gap, the defect's charge seems to go from 0 to −2. (0/−2) isn't settled: at a charge of −1, the search for a trapped hole found only one that has at most a quarter of its orbital on any one atom, and whose depth this method can't give. Whatever that state's energy, the charges 0 and −2 cross 0.79 eV above the valence-band top and 1.09 eV below the conduction-band bottom. The charge of 0 may not be stable at all, since the state at a charge of −1 may lie lower. No positive state was found to be stable in the gap.", "Counting from the valence-band top, the study from r²SCAN's energies, in the same gap, has (0/−2) unsettled at 0.68 eV. Not all of that study's levels are settled.", "At a charge of −2, it has 1 C at 1.41 Å and 2 Ag at 2.16 Å, and one O atom has moved 1.2 Å away from it. At a charge of 0, it has 1 C at 1.40 Å and 1 O at 1.50 Å.", "At a charge of 0, HSE06 leaves a force of 0.9 eV/Å, net of any in the perfect cell, on an atom, so that state might gain up to some tenths of an eV by relaxing.", "No run was made at a positive charge, since the search stops where PBEsol shows no level of the defect's own for more holes, so such a state isn't ruled out."], "on_the_method": {"known_error": "This sort of defect wasn't checked systematically, but donors' levels deeper than 0.1 eV were 0.3 eV from measured ones on average, and anion vacancies' 0.5 eV."}}, "run_times": {"this_property": ["Our DFT code, r²SCAN single point (12 atoms, 56 k-points): 8 s on 4 vCPUs (Intel Xeon 6975P-C).", "Our DFT code, HSE06 single point with band energies (12 atoms, 108 k-points, bands at 5 k-points): 65 s on 16 vCPUs (AMD EPYC).", "Our DFT code, r²SCAN single point with band energies (12 atoms, 135 k-points, bands at 4 k-points): 7 s on 4 vCPUs (Intel Xeon).", "Our DFT code, r²SCAN DFPT Γ-point phonons, permittivity and Born charges with their ground state (12 atoms, 96 k-points, further k-points of its own for the field's response): 5.8 min on 4 vCPUs (Intel Xeon Platinum 8375C).", "Our DFT code, r²SCAN DFPT Γ-point phonons with their ground state (12 atoms, 432 k-points): 5 s on one H100 GPU.", "pydefect, finite-size charge corrections, 16 runs: 2 to 4 s each on 4 vCPUs (AMD EPYC), summing to 45 s.", "Its runs, timed or not, include those on the perfect crystal, and the semilocal search for the defect's structures."]}}